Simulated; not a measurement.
{"formula": "C10H20N2O3", "space_group": "P1", "property": "effective masses", "method": {"name": "r²SCAN+rVV10 without spin–orbit coupling or phonons, as the bare bands' conductivity masses, averaged over each edge's carriers at 300 K", "program": "The DFT code and BoltzTraP2 26.3.1"}, "notes": ["A carrier's mass is the harmonic mean over directions.", "The distance to the next band is the least at one k-point, among the states within 0.1 eV of the edge.", "A density-of-states mass gives the effective density of states at 300 K, and can lie under the conductivity mass where a band isn't parabolic.", "Values are capped at 50 mₑ. A heavier mass is only rough, and the interpolation's noise can make it far too light.", "Coordinates of k are in the reciprocal axes of the conventional cell.", "The remaining notes are on the crystal's structure and ground state.", "In a crystal of molecules, the gap in r²SCAN+rVV10 was typically 35 to 45% narrower than by G₀W₀ in our tests."], "caution": "The crystal's structure or ground state is in some doubt; see the notes after the results.", "values": {"electron_mass_mₑ": 6.8, "electron_masses_by_direction_mₑ": {"along a": 2.5, "normal to the ac plane": 31, "at 7° from c": "over 50"}, "electron_density_of_states_mass_mₑ": 6.4, "effective_density_of_conduction_states_at_300_K_per_cm3": 4e+20, "conduction_bottom_at": "zone-boundary point k = (0, 0.5, 0.5)", "distance_to_the_next_conduction_band_eV": 0.04, "hole_mass_mₑ": "over 50", "hole_masses_by_direction_mₑ": {"at 26° from a": 37, "along [110]": "over 50", "at 3° from the normal to the ab plane": "over 50"}, "hole_density_of_states_mass_mₑ": 16, "effective_density_of_valence_states_at_300_K_per_cm3": 1.6e+21, "valence_top_at": "zone-boundary point k = (0, 0, 0.5)", "distance_to_the_next_valence_band_eV": 0.02}, "structure": {"cell": {"a": 5.031, "b": 9.677, "c": 12.221, "alpha": 77.89, "beta": 83.01, "gamma": 89.89}, "sites": [["C", "1a", 0, 0, 0], ["C", "1a", 0.0669, 0.8418, 0.5535], ["C", "1a", 0.0453, 0.1072, 0.0698], ["C", "1a", 0.1921, 0.0618, 0.4157], ["C", "1a", 0.1979, 0.2955, 0.8978], ["C", "1a", 0.2061, 0.8364, 0.8893], ["C", "1a", 0.369, 0.1183, 0.489], ["C", "1a", 0.3486, 0.9919, 0.3285], ["C", "1a", 0.5209, 0.512, 0.3332], ["C", "1a", 0.5275, 0.678, 0.1418], ["C", "1a", 0.6684, 0.14, 0.7131], ["C", "1a", 0.6921, 0.5901, 0.7846], ["C", "1a", 0.6912, 0.5995, 0.2309], ["C", "1a", 0.7907, 0.5313, 0.5914], ["C", "1a", 0.849, 0.3781, 0.6347], ["C", "1a", 0.8044, 0.4125, 0.1262], ["C", "1a", 0.8677, 0.6235, 0.6717], ["C", "1a", 0.8724, 0.7037, 0.266], ["C", "1a", 1.0233, 0.18, 0.3599], ["C", "1a", 0.9985, 0.2573, 0.0038], ["H", "1a", 0.1477, 0.7297, 0.9371], ["H", "1a", 0.1513, 0.2541, 0.2956], ["H", "1a", 0.0613, 0.8707, 0.8301], ["H", "1a", 0.1683, 0.4027, 0.852], ["H", "1a", 0.1759, 0.2243, 0.8411], ["H", "1a", 0.2049, 0.3886, 0.0866], ["H", "1a", 0.2454, 0.1516, 0.5581], ["H", "1a", 0.2118, 0.9393, 0.2865], ["H", "1a", 0.2481, 0.1026, 0.0936], ["H", "1a", 0.4041, 0.8328, 0.8431], ["H", "1a", 0.4023, 0.2888, 0.9199], ["H", "1a", 0.4006, 0.9597, 0.9816], ["H", "1a", 0.4115, 0.5824, 0.381], ["H", "1a", 0.378, 0.4438, 0.3084], ["H", "1a", 0.513, 0.0414, 0.5214], ["H", "1a", 0.4784, 0.2119, 0.4386], ["H", "1a", 0.4374, 0.7686, 0.171], ["H", "1a", 0.3687, 0.6118, 0.1255], ["H", "1a", 0.4847, 0.915, 0.3677], ["H", "1a", 0.4635, 0.0731, 0.2647], ["H", "1a", 0.4511, 0.3239, 0.6528], ["H", "1a", 0.4723, 0.0878, 0.7264], ["H", "1a", 0.4827, 0.6118, 0.7732], ["H", "1a", 0.5801, 0.5466, 0.579], ["H", "1a", 0.6487, 0.4474, 0.3887], ["H", "1a", 0.6581, 0.7197, 0.0638], ["H", "1a", 0.6677, 0.8041, 0.5965], ["H", "1a", 0.7038, 0.4787, 0.8247], ["H", "1a", 0.7462, 0.1266, 0.7941], ["H", "1a", 0.7538, 0.6536, 0.8416], ["H", "1a", 0.7525, 0.7694, 0.3144], ["H", "1a", 0.8032, 0.0896, 0.6571], ["H", "1a", 0.9136, 0.5662, 0.5101], ["H", "1a", 0.7939, 0.2604, 0.9822], ["H", "1a", 0.8677, 0.1386, 0.3199], ["H", "1a", 0.9283, 0.2364, 0.4222], ["H", "1a", 1.0172, 0.648, 0.3177], ["H", "1a", 0.9816, 0.7717, 0.1916], ["H", "1a", 0.9019, 0.0834, 0.1462], ["H", "1a", 1.0773, 0.6054, 0.6837], ["O", "1a", 0.0815, 0.3395, 0.6447], ["O", "1a", 0.298, 0.802, 0.5567], ["O", "1a", 0.571, 0.3769, 0.1246], ["O", "1a", 0.7737, 0.9778, 0.9761], ["O", "1a", 0.8848, 0.5084, 0.1816], ["O", "1a", 0.9908, 0.9605, 0.4872], ["N", "1a", 0.2173, 0.935, 0.9629], ["N", "1a", 0.6384, 0.2882, 0.6635], ["N", "1a", 0.8502, 0.772, 0.6183], ["N", "1a", 1.0195, 0.3612, 0.0722]], "relaxed_in": "r²SCAN+rVV10", "starting_structure": "a measured one from the Crystallography Open Database"}, "ground_state": {"method": "r²SCAN+rVV10", "program": "dft", "energy_above_hull_meV_per_atom": 94, "magnetic_order": "none"}, "notes_on_the_results": {"notes": ["Electrons, whose edge lies at the zone-boundary point k = (0, 0.5, 0.5): 2.51 mₑ along a, 31.2 normal to the ac plane and 110 at 7° from c, with a harmonic mean of 6.82. Their density-of-states mass, with all bands and valleys, is 6.35 mₑ. At the edge's own wavevector, the next band lies 0.08 eV higher. Among the states within 0.1 eV of the edge, that vertical distance falls to about 0.04 eV.", "Holes, whose edge lies at the zone-boundary point k = (0, 0, 0.5): 37.4 mₑ at 26° from a, 71 along [110] and 290 at 3° from the normal to the ab plane, with a harmonic mean of 68. Their density-of-states mass, with all bands and valleys, is 15.8 mₑ. At the edge's own wavevector, the next band lies 0.06 eV lower. Among the states within 0.1 eV of the edge, that vertical distance falls to about 0.02 eV.", "The remaining notes are on the crystal's structure and ground state.", "The crystal's relaxation moved far from the starting structure.", "Its volume ends 12% smaller and its cell's c ends 11% shorter than in the measured structure from which it began. The calculation leaves out thermal and zero-point expansion."], "on_the_method": {"known_error": "We have no test on crystals of molecules or on bands as narrow as its electrons' and holes', whose masses depend strongly on the functional, and whose real carriers often hop as small polarons."}}, "run_times": {"this_property": ["r²SCAN+rVV10 single point with band energies, 5 runs (70 atoms, 20 k-points): from 15 s (bands at 1 k-point) to 2.0 min (bands at 320 k-points) on 16 vCPUs (AMD EPYC), summing to 5.8 min.", "BoltzTraP2, band interpolation and Boltzmann transport (70 atoms, 9 bands, 173 irreducible k-points): 3 s on 4 vCPUs (Intel Xeon).", "Together these used 93 vCPU-minutes."]}}